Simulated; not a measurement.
{"formula": "GdB4", "space_group": "P4/mbm", "property": "Mössbauer parameters", "of": {"nucleus": "155Gd"}, "method": {"name": "r²SCAN", "program": "dft", "known_error": "In our tests its isomer shifts missed 17 measured ones by 0.02 mm/s on average, of a range of 0.7."}, "notes": ["The parameters are for atoms at rest. Velocities are for the γ ray of 86.5 keV. The coupling is eQVzz, for the ground level's tabulated quadrupole moment Q of +1270 mb (Stone, IAEA, INDC(NDS)-0833, 2021).", "The isomer shift is against a source in SmPd₃, from the density at the nucleus by a straight line that is fitted to the measured shifts of 17 sites. Thirteen of those sites are in closely related silicides, and none is in an oxide. In our tests on three metals, Vzz was 0.4 to 1.6 times the measured one.", "Spin–orbit coupling is left out, which can move the gradients at and beside Gd. In our tests it moved some heavy elements' by next to nothing, and Bi's in Bi₂Se₃ by over half.", "The gradients are those of the magnetic state, whose order, uneven filling of the orbitals or slight distortion can give a site a gradient or an asymmetry that the structure's symmetry forbids.", "Where the asymmetry is near 1, the signs and Vzz's axis say little.", "The remaining notes are on the crystal's structure and ground state.", "r²SCAN can choose the wrong magnetic order in a metal."], "values": {"sites": {"Gd": {"isomer_shift_mm_per_s": 0.65, "quadrupole_coupling_mm_per_s": -2.15, "Vzz_1e21_V_per_m2": -4.89, "asymmetry": 0.94, "Vzz_axis": "at right angles to c"}}}, "structure": {"cell": {"a": 7.136, "c": 4.044}, "sites": [["Gd", "4g", 0.1829, 0.6829, 0], ["B", "4e", 0, 0, 0.2035], ["B", "4h", 0.4125, 0.9125, 0.5], ["B", "8j", 0.0385, 0.1753, 0.5]], "relaxed_in": "r²SCAN", "starting_structure": "a calculated one from the Materials Project"}, "ground_state": {"method": "r²SCAN", "program": "dft", "energy_above_hull_meV_per_atom": 0, "magnetic_order": "antiferromagnetic"}, "notes_on_the_results": {"notes": ["No hyperfine field is given, since in our tests at Eu and Gd its contact part was 3 to 8 times the whole measured field."]}, "run_times": {"this_property": ["r²SCAN single point with electric field gradients, 2 runs (20 atoms, spin-polarised): 51 s (400 k-points) and 90 s (980 k-points) on 16 vCPUs (AMD EPYC)."]}}